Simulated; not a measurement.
{"formula": "Ag8Zn", "space_group": "I4/mmm", "property": "relaxed structure and formation energy", "method": {"name": "r²SCAN", "program": "dft", "known_error": "On alloys and other crystals with few anions or none in our tests, it missed measured formation enthalpies by 0.05 eV per atom and volumes by 1.5% on average. Its competing phases and elements may have used any of our builds. Put on one zero, their energies agreed within 0.13 meV per atom in nine of ten, but about one magnetic run in fifty ended in another state."}, "notes": ["A learned potential took the relaxation's first steps, and DFT finished it. No distortion of lower symmetry was looked for, except any that an order of spins or orbitals brings, so the crystal may be unstable against one.", "The hull is built from a list of measured and predicted phases of these elements, in the same method. Most of those were relaxed by a learned potential and then loosely by DFT, which in a few left the potential's cell as it was.", "In our tests the cohesive energies of 22 transition metals missed by 0.4 eV per atom on average, and a compound carries its elements' errors in proportion.", "The states at the Fermi level are averaged over about 0.1 eV.", "A label such as Ag1 counts that element's sites, in the structure's order.", "The formation energy is relative to fcc Ag and hcp Zn."], "structure": {"cell": {"a": 9.637, "c": 3.294}, "sites": [["Ag", "8h", 0.3386, 0.3386, 0], ["Ag", "8i", 0.3338, 0, 0], ["Zn", "2a", 0, 0, 0]], "relaxed_in": "r²SCAN", "before_relaxation": {"source": "a calculated one from the Alexandria database", "space_group": "I4/mmm", "cell": {"a": 10.103, "c": 3.105}, "sites": [["Ag", "8h", 0.3387, 0.3387, 0], ["Ag", "8i", 0.3338, 0, 0], ["Zn", "2a", 0, 0, 0]]}}, "values": {"formation_energy_eV_per_atom": 0.021, "energy_above_hull_meV_per_atom": 34, "cohesive_energy_eV_per_atom": 2.69, "band_gap_eV": 0.0, "states_at_fermi_level_per_eV_per_atom": 0.26, "unenhanced_sommerfeld_coefficient_mJ_per_K2_per_mol_of_atoms": 0.62, "density_g_per_cm3": 10.08, "volume_Å3_per_atom": 17.0, "magnetic_order": "none", "dimensions_of_bonding": 3, "is_polar": false, "nearest_neighbours_Å": {"Ag–Zn": 2.75, "Ag–Ag": 2.8}, "neighbours": {"Ag1": "2 Zn at 2.75 Å and 12 Ag at 2.81 to 3.29 Å", "Ag2": "13 Ag (8 at 2.80 to 2.81 and 5 at 3.20 to 3.29 Å) and 1 Zn at 3.22 Å", "Zn": "12 Ag (8 at 2.75 and 4 at 3.22 Å)"}, "shortest_distances_of_other_pairs_Å": {"Zn–Zn": 3.29}, "lowest_mixture_of_other_formulas": [{"formula": "Ag", "share_of_atoms": 0.667}, {"formula": "Ag2Zn", "space_group": "P-62m", "share_of_atoms": 0.333, "formation_energy_eV_per_atom": -0.038, "structure_is_from": "Alexandria"}], "energy_above_that_mixture_meV_per_atom": 34}, "notes_on_the_results": {"notes": ["Another structure of this formula, one from Alexandria in space group I4/mmm too, with much the same sites, lies 25 meV per atom below the crystal. That structure has a formation energy of −0.004 eV per atom and 16.9 Å³ per atom, and is listed with 9 atoms in its primitive cell. On its own mesh of k-points, that structure's gap is zero in r²SCAN.", "No lower state came from starting with parallel spins."]}, "run_times": {"relaxation_and_ground_state": ["The learned potential PET-MAD, first guess at the structure, which DFT may not use (9 atoms): 14 s on 4 vCPUs (AMD EPYC).", "r²SCAN single point, 5 runs (9 atoms): from 12 s (375 k-points, light settings) to 23 s (375 k-points, spin-polarised, light settings) on 4 vCPUs (Intel Xeon), summing to 92 s.", "r²SCAN relaxation, 2 runs (9 atoms, 375 k-points): 9 s (2 steps) and 14 s (9 steps) on 16 vCPUs (Intel Xeon).", "r²SCAN single point with band energies (9 atoms, 375 k-points, bands at 150 k-points): 13 s on 16 vCPUs (Intel Xeon).", "Together these used 17 vCPU-minutes."]}}